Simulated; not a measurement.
{"material": "amorphous C₉₄H₆ at 3.468 g/cm³", "nominal_atomic_percent": {"C": 94.0, "H": 6.0}, "how_its_cells_were_made": "Learned potentials (NEPs) cooled 6 melts of about 102 atoms (starting temperature 4000 K) at 35 to 140 K/ps, at the stated density. Of several coolings of each, the amorphous one of lowest energy was annealed by the learned potential PET-MAD. The amorphous ones were 6 from NEP89. VASP, in r²SCAN+rVV10 without spin, then relaxed each glass's atoms at 0 K. Springs hindered gas molecules from forming while it was hot. The density is an input. So fast a quench leaves far more dangling bonds than a real film has, and the composition may really crystallise or unmix.", "cell": "Number 3 of 6. One cell's values scatter about the glass's.", "atoms_in_the_cell": {"C": 96, "H": 6}, "structure": {"method": "A learned potential's quench, last relaxed in r²SCAN+rVV10 by our DFT code.", "cubic_cell_side_angstrom": 8.218, "positions_angstrom": {"C": [[3.07, 0.18, 6.36], [1.11, 2.87, 4.99], [0.07, 5.33, 0.98], [3.9, 1.63, 1.44], [3.76, 4.14, 4.28], [3.28, 0.52, 4.9], [4.42, 2.98, 1.34], [3.92, 4.54, 6.54], [1.65, 4.96, 3.15], [4.68, 5.35, 0.33], [2.92, 4.59, 5.49], [7.8, 3.06, 0.76], [5.62, 5.44, 4.86], [4.57, 5.39, 3.91], [1.08, 4.61, 1.83], [5.09, 3.15, 8.2], [7.43, 6.56, 5.77], [2.77, 6.13, 5.38], [1.62, 3.83, 5.81], [6.51, 1.35, 7.06], [4.07, 1.38, 2.93], [1.39, 7.21, 3.63], [0.8, 3.1, 1.69], [7.32, 4.19, 3.56], [5.75, 2.86, 2.17], [3.56, 6.44, 4.17], [5.83, 1.84, 0.05], [0.11, 6.61, 3.07], [7.86, 7.93, 6.08], [5.2, 6.8, 8.01], [6.7, 2.04, 1.19], [8.15, 1.07, 2.67], [3.34, 4.99, 7.78], [0.87, 2.1, 2.72], [5.24, 2.69, 5.81], [7.27, 5.89, 7.11], [4.66, 0.91, 0.29], [1.92, 2.5, 3.76], [6.98, 7.31, 1.28], [6.06, 6.76, 2.37], [7.81, 0.74, 4.97], [4.36, 3.19, 6.9], [6.51, 3.54, 6.03], [4.99, 3.23, 4.46], [6.66, 7.05, 8.03], [3.38, 3.91, 1.91], [3.16, 7.23, 0.76], [0.23, 5.26, 3.75], [2.49, 6.33, 3.11], [4.78, 6.8, 6.58], [5.37, 1.09, 6.14], [2.25, 3.83, 8.06], [6.4, 4.23, 2.37], [5.85, 4.42, 0.07], [7.52, 0.36, 3.7], [1.04, 4.07, 7.21], [7.46, 0.77, 1.4], [2.96, 1.45, 3.97], [4.78, 7.44, 2.1], [6.28, 4.77, 6.94], [5.11, 5.39, 6.22], [1.43, 6.75, 5.13], [0.3, 5.79, 5.11], [7.06, 4.39, 1.03], [4.57, 7.75, 0.67], [5.33, 7.74, 5.45], [1.03, 7.58, 6.33], [2.2, 0.06, 0.94], [7.43, 2.48, 6.49], [2.61, 1.36, 0.91], [6.97, 7.19, 3.53], [6.35, 6.75, 4.84], [4.19, 5.25, 1.7], [2.72, 3.79, 3.3], [0.39, 5.45, 7.7], [0.94, 7.63, 0.57], [1.24, 6.69, 7.6], [2.71, 6.4, 7.77], [6.32, 4.14, 4.65], [1.66, 0.63, 6.53], [5.37, 5.32, 2.59], [3.32, 6.93, 6.53], [4.57, 0.1, 3.11], [1.03, 1.6, 7.63], [5.26, 2.24, 3.41], [8.19, 2.07, 5.31], [0.11, 0.57, 0.17], [0.07, 6.72, 1.55], [3.42, 6.47, 1.97], [2.07, 3.87, 1.2], [7.28, 0.13, 7.37], [4.23, 7.79, 4.39], [0.15, 2.87, 7.54], [3.35, 2.2, 6.94], [2.33, 2.26, 8.01], [4.12, 0.98, 7.03]], "H": [[7.78, 3.23, 3.53], [1.53, 0.03, 3.41], [6.02, 1.6, 3.83], [1.49, 1.14, 5.63], [0.46, 4.95, 5.71], [2.87, 2.27, 5.99]]}}, "density": {"method": "It's an input.", "g_per_cm3": 3.47}, "pressure": {"method": "The static pressure at that density, in r²SCAN+rVV10 by our DFT code.", "known_error": "It was within 1.5 GPa of VASP's in 19 films. It depends on the quench, and isn't a prediction of a deposited film's stress.", "caution": "Some of these results are doubtful; see the notes after them.", "gpa": 39.0, "notes_on_the_results": {"caution": ["At this density the quenched network is strongly compressed, so the values below aren't those of a film that is free of stress."]}}, "thermal_conductivity": {"method": "Calculated by the harmonic theory of Allen and Feldman, in r²SCAN+rVV10 without spin, by our plane-wave PAW DFT code. That relaxed the cell's atoms again at its volume, to 0.003 eV/Å, and found its force constants by perturbation theory, at 500 eV and the k-point (¼, ¼, ¼). They were interpolated to 4×4×4 wavevectors. The long-ranged forces of the Born charges are left out in this cell, where the filled and empty levels at that k-point, which may be a defect's, lie within 0.5 eV, and the levels there are smeared by 0.05 eV. A mode's diffusivity sums its couplings to the others by the heat flux, and we gave that sum's delta function a Gaussian's standard deviation of 3.4 meV, which is four spacings of the lower half of the modes. The modes have Bose–Einstein statistics, and the structure is frozen at every temperature. Anharmonicity, the long free paths of sound waves, any electrons' heat and a film's interfaces are left out.", "known_error": "It failed its check, and can read far too low. For 17 films of silicon nitride, silicon and carbon at room temperature, it gave a median 0.7 of the measured value, and 0.4 to 1.0 for eight in ten. It told them apart no better than one constant does. Hydrogenated silicon came out at a third of the measured value, and a bulk diamond-like carbon at under a tenth. Three carbon films read 0.8 to 1.5 at room temperature, and 0.4 to 0.9 at 100 K.", "cautions": ["Some of these results are doubtful; see the notes after them."], "at_300_k_w_per_m_k": 2.59, "along_x_y_and_z_at_300_k_w_per_m_k": [2.52, 2.47, 2.79], "by_temperature_w_per_m_k": {"100 K": 0.448, "150 K": 0.957, "200 K": 1.53, "250 K": 2.09, "300 K": 2.59, "400 K": 3.4, "500 K": 3.96, "600 K": 4.34}, "notes_on_the_results": {"cautions": ["In this cell, halving or doubling the Gaussian changes the value at 300 K by 20%.", "In this cell, halving or doubling the Gaussian changes the value at 100 K by 59%."]}}, "run_times": ["r²SCAN+rVV10 relaxation, perturbation theory and Allen–Feldman sums in our DFT code (102 atoms): 227 s on 16 vCPUs (AMD EPYC)."]}